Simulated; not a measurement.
{"formula": "SrGaSbO", "space_group": "P6_3mc", "property": "piezoelectric response", "method": {"name": "r²SCAN, from the Berry phases and stresses of strained cells, the Born charges and the vibrations at Γ, at 0 K", "program": "dft", "known_error": "In our tests of r²SCAN on three crystals like wurtzite, d₃₃ was 2 to 20% from the measured one, and a soft crystal's coefficients, or those whose electrons' and atoms' parts largely cancel, can be much further off."}, "notes": ["The coefficients are the independent ones of one domain, in Voigt's notation, with x along a and y in the plane of a and b. e is for a held strain, and d for a free crystal. Both change sign in the inverted crystal.", "The values leave out spin–orbit coupling.", "The remaining notes are on the crystal's structure and ground state.", "The gap in r²SCAN is typically 20 to 30% too narrow, by our tests.", "With spin–orbit coupling a gap in r²SCAN is usually too narrow, so it needn't be nearer the real one than the gap without."], "caution": "Some of these results are doubtful; see the notes after them.", "values": {"largest_longitudinal_e_C_per_m2": 0.42, "largest_longitudinal_d_pC_per_N": 7.0, "largest_shear_d_pC_per_N": 16.0, "size_of_hydrostatic_d_pC_per_N": 3.7, "largest_longitudinal_g_mV_m_per_N": 59.7, "largest_thickness_coupling_k2_percent": 1.8, "largest_shear_thickness_coupling_k2_percent": 4.8, "largest_clamped_film_e31f_C_per_m2": 0.33, "largest_harvesting_figure_GPa": 0.93, "e_C_per_m2": {"e15": 0.41, "e31": 0.11, "e33": 0.27}, "d_pC_per_N": {"d15": 16.0, "d31": 0.2, "d33": 3.3}, "elastic_constants_GPa": {"C11": 114, "C12": 41.4, "C13": 23.9, "C33": 78.7, "C44": 25.8}}, "structure": {"cell": {"a": 4.216, "c": 12.336}, "sites": [["Sr", "2b", "1/3", "2/3", 0], ["Ga", "2a", 0, 0, 0.2012], ["Sb", "2b", "1/3", "2/3", 0.2857], ["O", "2a", 0, 0, 0.0501]], "relaxed_in": "r²SCAN", "starting_structure": "a guess, made by putting other elements into another crystal's structure, and relaxing or resizing it with learned potentials"}, "ground_state": {"method": "r²SCAN", "program": "dft", "energy_above_hull_meV_per_atom": 7, "magnetic_order": "none"}, "notes_on_the_results": {"notes": ["The longitudinal e is largest in size along any direction 47° from c, at +0.42 C/m². Of that, −0.01 comes from the electrons with the atoms held, and +0.43 from the atoms' shifts, to which the vibration at 129 cm⁻¹ (67% Sr and 30% Sb, by kinetic energy) gives +0.32.", "A plate's most nearly longitudinal thickness vibration has a coupling k² of up to 1.8%, with the plate's normal along any direction 37° from c. Along it, the static permittivity with the cell held is 12.0, and the stiffness against stretching is 82 GPa. A shear thickness vibration's k² is up to 4.8%, with the normal along any direction normal to c. Its motion is along (x, y, z) = (0.00, 0.00, 1.00) if the normal lies along x, with an e of 0.41 C/m² in size and a stiffness at zero field of 25.8 GPa. The static permittivity along that normal is 14.8.", "In a film that its substrate holds in the plane, the transverse coefficient e₃₁,f, which is the charge on its faces for a stretch in the plane, is up to 0.33 C/m² in size, with the film's normal along any direction 55° from c. With that normal, e₃₁,f is −0.33 C/m² for a stretch along (x, y, z) = (−0.58, 0.00, 0.82) if the normal lies between x and z, against −0.07 for one across that. Of the −0.33, +0.24 comes from the electrons with the atoms held, and −0.57 from the atoms' shifts, to which the vibration at 88 cm⁻¹ (62% Sr and 27% Sb, by kinetic energy) gives −0.29. The harvesting figure e₃₁,f²/ε is up to 0.93 GPa, with the normal along any direction 52° from c, where the film's relative permittivity is 13.5.", "In size, the largest longitudinal d is 7.0 pC/N, along any direction 50° from c. The largest voltage coefficient g of a plate with electrodes on its faces, which is d over the free crystal's permittivity, both along its normal, is 59.7 mV m/N, along any direction 44° from c. The largest shear coefficient of any cut is 16.0 pC/N in size, with the field along any direction normal to c, and the shear in a plane that contains the field. The hydrostatic coefficient, which is the polarisation that an equal pressure on all sides gives, is 3.7 pC/N in size. For a field along the polar axis, in whichever sense gives the larger result, the least of the three principal strain coefficients is 0.2 pC/N. That is no further from zero than its error of 0.8 pC/N, so its sign isn't settled.", "The remaining notes are on the crystal's structure and ground state.", "The crystal lies 7 meV per atom above another structure of this formula, one from our own calculations in space group R3m."]}, "run_times": {"this_property": ["r²SCAN DFPT Γ-point phonons, permittivity and Born charges with their ground state (8 atoms, 147 k-points, 720-point k-mesh for the density and further k-points of its own for the field's response): 2.0 min on 16 vCPUs (Intel Xeon).", "r²SCAN single point with Berry-phase polarisation, 5 runs (8 atoms, 192 k-points): 9 to 19 s each on 4 vCPUs (AMD EPYC), summing to 62 s.", "Together these used 36 vCPU-minutes."]}}